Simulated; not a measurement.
{"formula": "Ni4Zn5", "space_group": "I4/mmm", "property": "relaxed structure and formation energy", "method": {"name": "r²SCAN", "program": "dft", "known_error": "On alloys and other crystals with few anions or none in our tests, it missed measured formation enthalpies by 0.05 eV per atom and volumes by 1.5% on average. Its competing phases and elements may have used any of our builds. Put on one zero, their energies agreed within 0.13 meV per atom in nine of ten, but about one magnetic run in fifty ended in another state."}, "notes": ["A learned potential took the relaxation's first steps, and DFT finished it. No distortion of lower symmetry was looked for, except any that an order of spins or orbitals brings, so the crystal may be unstable against one.", "The hull is built from a list of measured and predicted phases of these elements, in the same method. Most of those were relaxed by a learned potential and then loosely by DFT, which in a few left the potential's cell as it was.", "In our tests the cohesive energies of 22 transition metals missed by 0.4 eV per atom on average, and a compound carries its elements' errors in proportion.", "The states at the Fermi level are averaged over about 0.1 eV.", "A label such as Zn1 counts that element's sites, in the structure's order.", "The formation energy is relative to ferromagnetic fcc Ni and hcp Zn.", "Our list of phases has no other structure of this formula, so none was compared."], "structure": {"cell": {"a": 7.6, "c": 3.697}, "sites": [["Ni", "8i", 0.3363, 0, 0], ["Zn", "2a", 0, 0, 0], ["Zn", "8h", 0.3287, 0.3287, 0]], "relaxed_in": "r²SCAN", "before_relaxation": {"source": "a calculated one from the Alexandria database", "space_group": "I4/mmm", "cell": {"a": 7.714, "c": 3.757}, "sites": [["Ni", "8i", 0.3366, 0, 0], ["Zn", "2a", 0, 0, 0], ["Zn", "8h", 0.3287, 0.3287, 0]]}}, "values": {"formation_energy_eV_per_atom": -0.155, "energy_above_hull_meV_per_atom": 88, "cohesive_energy_eV_per_atom": 3.04, "band_gap_eV": 0.0, "states_at_fermi_level_per_eV_per_atom": 0.52, "unenhanced_sommerfeld_coefficient_mJ_per_K2_per_mol_of_atoms": 1.22, "density_g_per_cm3": 8.73, "volume_Å3_per_atom": 11.86, "magnetic_order": "none", "dimensions_of_bonding": 3, "is_polar": false, "nearest_neighbours_Å": {"Ni–Ni": 2.49, "Ni–Zn": 2.5}, "neighbours": {"Ni": "5 Ni (1 at 2.49 and 4 at 2.55 Å) and 7 Zn (2 at 2.50, 1 at 2.56 and 4 at 2.59 Å) [cuboctahedron]", "Zn1": "4 Ni at 2.56 Å and 8 Zn at 2.61 Å [cuboctahedron]", "Zn2": "6 Ni (2 at 2.50 and 4 at 2.59 Å) and 6 Zn (2 at 2.51, 2 at 2.60 and 2 at 2.61 Å) [cuboctahedron]"}, "lowest_mixture_of_other_formulas": [{"formula": "NiZn", "space_group": "P4/mmm", "share_of_atoms": 0.793, "formation_energy_eV_per_atom": -0.254, "structure_is_from": "the Materials Project"}, {"formula": "Ni16Zn53", "space_group": "Cmce", "share_of_atoms": 0.207, "formation_energy_eV_per_atom": -0.201, "structure_is_from": "the Materials Project"}], "energy_above_that_mixture_meV_per_atom": 88}, "notes_on_the_results": {"notes": ["No lower state came from starting with parallel or opposed spins."]}, "run_times": {"relaxation_and_ground_state": ["The learned potential PET-OMat, first guess at the structure, which DFT may not use (9 atoms): 8 s on 4 vCPUs (AMD EPYC).", "r²SCAN single point, 11 runs: from 4 s (9 atoms, 360 k-points, light settings) to 32 s (9 atoms, 320 k-points, spin-polarised, light settings) on 4 vCPUs (AMD EPYC), summing to 2.1 min.", "r²SCAN single point (18 atoms, 180 k-points, spin-polarised, light settings): 23 s on 16 vCPUs (Intel Xeon).", "r²SCAN relaxation (9 atoms, 360 k-points, 6 steps): 14 s on 4 vCPUs (AMD EPYC).", "r²SCAN single point with band energies (9 atoms, 648 k-points, bands at 229 k-points): 14 s on 16 vCPUs (Intel Xeon).", "Together these used 20 vCPU-minutes."]}}